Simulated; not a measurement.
{"material": "amorphous SiO₂/largely crystalline HfO₂ with an oxide layer of 50% Sc and 50% Y", "family": "dipole layers between amorphous silica and largely crystalline hafnia", "design": {"dopant": "Y", "codopant": "Sc", "share": 50}, "added_cations_1e14_per_cm2": {"Sc": 3.63, "Y": 3.63}, "method": "Learned potentials made this structure. NEP89 quenched the two films, and PET-MAD relaxed them, and then, with every mass set to 25 u, melted the middle of the stack at 5000 K, held it at 3200 K for 4.5 ps, cooled it to 1400 K in 9 ps and then to 100 K, and relaxed it. r²SCAN at 500 eV (PAW, Γ point, dipole correction) then relaxed it for up to 12 steps, towards 0.12 eV/Å. Atoms tagged 0 stayed where the potentials put them, and those tagged 2 moved as one body. The undoped stacks' and crystalline oxides' values were calculated beforehand in the DFT code, with the same PAW files. A threshold shift is the vacuum step of a blank, which is the same stack with a layer of HfO₂, less this stack's.", "check_against_measurements": "This method missed its check: for six elements, differences between mean shifts were 0.32 V off, where 0.25 was allowed and predicting no change gives 0.44. That supports a large change's direction, and not its size. The other quantities are unchecked. Measured with Sc alone, in other stacks: −0.05 V for a whole film of its oxide, with fixed charge taken out (Adachi et al., ECS Transactions 11(4), 157, 2007). Measured with Y alone, in other stacks: −0.14 V for 0.1 nm of its oxide, and −0.22 V for 0.7 nm (Zheng et al., IEEE Transactions on Electron Devices, 2022).", "limits": "There is no silicon channel, gate metal or fixed charge, and the layer was put at the interface by hand. The potentials have no explicit long-range electrostatics. PET-MAD's energies favour large dipoles more than r²SCAN's do, so it probably exaggerates differences between layers. The slab's free faces can set its gap. The melt's height is fixed by an assumed volume for each oxide, which the added thickness mostly repeats.", "note": "This is one small glass. Its step scatters from glass to glass by 0.6 to 1.2 V, depending on the layer, so only the mean of many is a prediction. A state's shares are as the DFT code divides it among the atoms, and another division would give other shares.", "zero_of_the_shifts": "The blank only adds HfO₂ to HfO₂, which should shift nothing, yet its vacuum step lies 0.26 ± 0.05 V from that of the stack with no layer, for an unknown cause. So the zero of these shifts is unsure by about that much, and those from the blank were mostly more negative than the measured ones.", "threshold_shift_of_all_cells_V": {"mean": -0.287, "standard_error": 0.081, "cells": 128, "mean_from_the_stack_with_no_layer": -0.023}, "r2SCAN": {"vacuum_step_hafnia_less_silica_eV": -2.078, "slab_gap_eV": 3.846, "highest_filled_state_shares": {"Si": 0.02, "O": 0.94, "Hf": 0.0, "Sc": 0.0, "Y": 0.03}, "lowest_empty_state_shares": {"Si": 0.0, "O": 0.4, "Hf": 0.6, "Sc": 0.0, "Y": 0.0}, "threshold_shift_V": 0.569, "largest_force_left_eV_per_angstrom": 0.107, "dopants": {"Sc": {"effective_coordination_number": 4.79, "oxygen_bond_angstrom": 2.081, "share_of_its_oxygens_on_Si": 0.44, "share_of_its_oxygens_on_Hf": 0.5}, "Y": {"effective_coordination_number": 5.04, "oxygen_bond_angstrom": 2.257, "share_of_its_oxygens_on_Si": 0.44, "share_of_its_oxygens_on_Hf": 0.44}}, "Si_O_Si_bridges": 40, "oxygens_on_one_Si": 16, "O_O_bonds": 0}, "structure_from_the_learned_potentials": {"cell_angstrom": [10.5, 10.5, 29.0], "elements": "Si O O O O O O Si O Si O O Si O Si Si O O O O O O O Si O Si Si Si O Si O O Si O Si O O O Si Si O O O O O O Si Si O O O O O O Si Si O O O O O Si Si O O O O Si O Si O Si O Hf Hf O Hf Hf Hf O O Hf Hf O O Hf Hf O Hf O O O O O O O Hf O Hf Hf O O O Hf O O O O O O Hf O O Hf O O O Hf O O O Hf O O O Hf O Hf O O O O O O O Hf Hf O Hf Hf O O O O Sc Y O O O Y O Y O O Sc O O O Sc Y O Sc O O", "tags": "00010101010100010110011010101001110000010110100111100011001011001011111012222121222122121121212221111221221122111111122222211221112121211221211111111111111111111111", "positions_angstrom": [[4.192, 7.309, 6.268], [10.113, 2.678, 6.944], [5.676, 0.878, 5.146], [4.806, 4.642, 11.832], [7.445, 2.252, 6.651], [6.977, 8.577, 12.193], [2.158, 2.069, 6.422], [5.393, 8.576, 11.977], [2.629, 6.923, 6.04], [1.894, 4.055, 13.828], [1.363, 6.406, 8.368], [10.36, 4.781, 10.121], [7.486, 5.762, 8.602], [6.693, 7.176, 8.489], [5.198, 10.013, 5.965], [7.744, 0.457, 9.646], [8.448, 8.192, 6.401], [7.766, 5.322, 10.122], [9.402, 5.85, 12.284], [10.499, 6.681, 6.001], [5.989, 3.708, 5.278], [4.092, 3.27, 9.655], [2.531, 5.148, 10.377], [3.377, 1.341, 7.218], [2.463, 7.235, 18.122], [1.363, 6.176, 6.741], [0.366, 8.539, 14.911], [5.959, 2.256, 6.028], [4.625, 10.043, 12.252], [1.162, 3.162, 7.104], [6.44, 9.789, 6.986], [8.421, 3.432, 11.669], [1.137, 5.808, 9.875], [8.051, 0.839, 11.247], [8.837, 1.728, 7.248], [5.156, 6.067, 5.908], [8.263, 9.516, 8.804], [6.666, 4.734, 7.648], [5.213, 7.354, 9.106], [0.441, 6.443, 12.453], [4.788, 8.552, 5.362], [5.872, 2.287, 12.195], [4.895, 5.821, 9.542], [4.737, 2.256, 7.128], [6.13, 0.596, 9.633], [1.644, 3.34, 8.66], [6.424, 5.077, 6.054], [7.675, 2.09, 12.241], [0.582, 2.208, 16.484], [3.316, 3.303, 13.418], [1.45, 5.234, 12.793], [8.926, 6.031, 7.919], [8.643, 1.626, 8.856], [3.774, 10.405, 6.634], [4.884, 3.506, 12.988], [9.003, 4.819, 11.056], [4.245, 7.67, 7.865], [7.83, 5.786, 5.553], [5.001, 8.272, 10.399], [1.404, 4.589, 6.417], [0.858, 7.0, 10.97], [7.844, 8.051, 19.166], [8.938, 6.659, 6.408], [8.978, 0.225, 6.636], [0.688, 3.025, 13.974], [2.813, 1.052, 8.715], [9.457, 9.257, 14.82], [2.642, 2.427, 9.627], [2.724, 1.772, 11.077], [4.088, 4.742, 10.376], [5.705, 3.687, 14.341], [8.029, 9.513, 7.194], [5.486, 10.2, 17.882], [9.584, 1.491, 23.428], [4.336, 9.324, 22.326], [0.837, 7.886, 23.851], [6.085, 1.489, 23.428], [0.724, 3.159, 18.373], [9.584, 6.74, 23.426], [4.269, 9.597, 20.133], [2.586, 8.208, 22.034], [7.834, 9.327, 22.33], [2.586, 6.737, 23.424], [4.416, 4.42, 20.085], [0.832, 5.445, 23.793], [0.835, 4.074, 22.325], [9.59, 5.742, 19.79], [7.83, 5.447, 23.8], [2.486, 0.502, 19.765], [0.861, 9.625, 20.199], [7.836, 2.64, 23.854], [10.326, 10.214, 17.928], [6.085, 2.96, 22.038], [0.471, 7.529, 16.228], [7.836, 7.889, 23.854], [4.334, 7.886, 23.852], [7.834, 4.077, 22.328], [2.357, 4.657, 18.18], [3.096, 5.936, 16.568], [5.775, 0.62, 19.647], [8.009, 9.46, 19.939], [2.585, 2.957, 22.033], [4.333, 2.636, 23.852], [4.35, 8.503, 18.238], [7.83, 0.198, 23.802], [9.573, 0.238, 21.843], [5.758, 2.27, 18.146], [9.146, 7.511, 18.324], [0.838, 2.636, 23.852], [2.581, 0.233, 21.842], [2.419, 5.955, 19.786], [7.841, 6.865, 20.31], [2.55, 9.844, 18.007], [4.075, 3.302, 18.47], [7.627, 6.854, 15.688], [6.773, 4.959, 18.098], [9.472, 2.259, 18.507], [0.836, 9.324, 22.326], [9.584, 8.212, 22.038], [6.08, 0.237, 21.842], [0.832, 0.195, 23.795], [4.335, 4.075, 22.325], [2.582, 5.483, 21.841], [7.612, 1.436, 19.755], [0.86, 1.709, 19.922], [6.085, 6.738, 23.427], [6.079, 5.486, 21.84], [6.083, 5.864, 19.747], [3.649, 0.888, 15.654], [4.158, 7.691, 16.292], [4.336, 0.195, 23.798], [4.315, 6.893, 19.662], [6.086, 8.211, 22.039], [4.146, 1.728, 20.012], [9.573, 5.487, 21.841], [7.676, 3.09, 18.485], [9.639, 0.54, 19.62], [9.585, 2.962, 22.038], [2.585, 1.488, 23.425], [1.881, 0.665, 16.469], [4.335, 5.444, 23.797], [9.028, 4.667, 15.327], [7.919, 4.301, 20.214], [6.372, 7.743, 18.552], [4.67, 0.999, 10.914], [7.507, 8.553, 14.265], [0.791, 4.406, 20.186], [9.834, 4.814, 18.01], [1.634, 9.597, 15.1], [5.878, 1.29, 15.948], [6.016, 9.939, 14.981], [6.749, 4.83, 15.804], [0.701, 6.969, 19.905], [7.613, 2.73, 16.457], [0.729, 8.478, 18.367], [4.738, 7.722, 13.205], [4.537, 4.608, 16.881], [2.174, 4.963, 15.187], [9.517, 2.796, 15.015], [3.991, 9.291, 14.478], [0.575, 7.605, 13.571], [9.373, 6.248, 16.435], [8.101, 1.885, 13.771], [2.546, 2.002, 18.08]]}, "structure_after_r2SCAN": {"cell_angstrom": [10.5, 10.5, 29.0], "elements": "Si O O O O O O Si O Si O O Si O Si Si O O O O O O O Si O Si Si Si O Si O O Si O Si O O O Si Si O O O O O O Si Si O O O O O O Si Si O O O O O Si Si O O O O Si O Si O Si O Hf Hf O Hf Hf Hf O O Hf Hf O O Hf Hf O Hf O O O O O O O Hf O Hf Hf O O O Hf O O O O O O Hf O O Hf O O O Hf O O O Hf O O O Hf O Hf O O O O O O O Hf Hf O Hf Hf O O O O Sc Y O O O Y O Y O O Sc O O O Sc Y O Sc O O", "tags": "00010101010100010110011010101001110000010110100111100011001011001011111012222121222122121121212221111221221122111111122222211221112121211221211111111111111111111111", "positions_angstrom": [[4.192, 7.309, 6.268], [10.113, 2.678, 6.944], [5.676, 0.878, 5.146], [4.828, 4.65, 11.784], [7.445, 2.252, 6.651], [7.13, 8.691, 11.991], [2.158, 2.069, 6.422], [5.544, 8.613, 11.885], [2.629, 6.923, 6.04], [1.873, 4.01, 13.707], [1.363, 6.406, 8.368], [10.36, 4.738, 10.113], [7.486, 5.762, 8.602], [6.693, 7.176, 8.489], [5.198, 10.013, 5.965], [7.748, 0.443, 9.619], [8.448, 8.192, 6.401], [7.755, 5.285, 10.114], [9.395, 5.856, 12.235], [10.499, 6.681, 6.001], [5.989, 3.708, 5.278], [4.098, 3.258, 9.628], [2.527, 5.115, 10.36], [3.377, 1.341, 7.218], [2.536, 7.163, 17.924], [1.363, 6.176, 6.741], [0.492, 8.614, 14.749], [5.959, 2.256, 6.028], [4.723, 10.041, 12.212], [1.162, 3.162, 7.104], [6.44, 9.789, 6.986], [8.412, 3.428, 11.709], [1.135, 5.772, 9.845], [8.058, 0.839, 11.208], [8.837, 1.728, 7.248], [5.156, 6.067, 5.908], [8.263, 9.516, 8.804], [6.666, 4.734, 7.648], [5.213, 7.354, 9.106], [0.437, 6.434, 12.374], [4.788, 8.552, 5.362], [5.845, 2.259, 12.099], [4.892, 5.83, 9.537], [4.737, 2.256, 7.128], [6.135, 0.595, 9.591], [1.644, 3.34, 8.66], [6.424, 5.077, 6.054], [7.622, 2.069, 12.171], [0.67, 2.118, 16.253], [3.327, 3.306, 13.341], [1.454, 5.24, 12.732], [8.926, 6.031, 7.919], [8.643, 1.626, 8.856], [3.774, 10.405, 6.634], [4.881, 3.481, 12.892], [8.998, 4.795, 11.036], [4.245, 7.67, 7.865], [7.83, 5.786, 5.553], [5.014, 8.319, 10.357], [1.404, 4.589, 6.417], [0.854, 6.986, 10.902], [7.92, 7.938, 18.937], [8.938, 6.659, 6.408], [8.978, 0.225, 6.636], [0.699, 2.937, 13.736], [2.813, 1.052, 8.715], [9.633, 9.422, 14.646], [2.635, 2.433, 9.62], [2.709, 1.786, 11.069], [4.086, 4.733, 10.336], [5.754, 3.618, 14.227], [8.029, 9.513, 7.194], [5.548, 10.001, 17.691], [9.674, 1.37, 23.171], [4.426, 9.203, 22.07], [0.928, 7.764, 23.594], [6.175, 1.368, 23.172], [0.838, 3.077, 18.11], [9.674, 6.619, 23.17], [4.318, 9.471, 19.902], [2.676, 8.086, 21.778], [7.924, 9.206, 22.073], [2.676, 6.616, 23.167], [4.594, 4.262, 19.831], [0.922, 5.323, 23.537], [0.925, 3.952, 22.068], [9.675, 5.638, 19.53], [7.92, 5.326, 23.543], [2.582, 0.407, 19.504], [0.977, 9.541, 19.953], [7.926, 2.518, 23.597], [10.181, 10.049, 17.78], [6.176, 2.838, 21.782], [0.581, 7.6, 16.053], [7.926, 7.767, 23.598], [4.424, 7.764, 23.596], [7.924, 3.956, 22.071], [2.495, 4.564, 17.984], [3.166, 5.849, 16.391], [5.869, 0.47, 19.371], [8.042, 9.342, 19.729], [2.675, 2.836, 21.776], [4.423, 2.515, 23.596], [4.441, 8.37, 18.051], [7.92, 0.077, 23.546], [9.663, 0.117, 21.586], [5.87, 2.13, 17.789], [9.216, 7.387, 18.095], [0.928, 2.514, 23.595], [2.671, 0.112, 21.585], [2.474, 5.873, 19.562], [7.931, 6.756, 20.086], [2.583, 9.806, 17.71], [4.223, 3.19, 18.196], [7.842, 6.861, 15.441], [6.929, 4.886, 17.835], [9.562, 2.234, 18.309], [0.926, 9.202, 22.069], [9.674, 8.091, 21.782], [6.17, 0.116, 21.586], [0.922, 0.074, 23.538], [4.425, 3.954, 22.069], [2.672, 5.362, 21.584], [7.68, 1.333, 19.506], [0.974, 1.615, 19.633], [6.175, 6.616, 23.17], [6.169, 5.365, 21.584], [6.181, 5.739, 19.504], [3.871, 0.916, 15.372], [4.247, 7.586, 16.092], [4.426, 0.073, 23.541], [4.399, 6.751, 19.456], [6.176, 8.089, 21.782], [4.262, 1.611, 19.72], [9.663, 5.366, 21.585], [7.742, 2.979, 18.24], [9.691, 0.484, 19.4], [9.675, 2.84, 21.782], [2.675, 1.367, 23.169], [2.125, 0.686, 16.164], [4.425, 5.322, 23.54], [9.149, 4.627, 15.08], [8.003, 4.191, 19.954], [6.451, 7.598, 18.325], [4.628, 0.936, 10.82], [7.728, 8.598, 14.057], [0.875, 4.314, 19.944], [10.05, 4.789, 17.729], [1.824, 9.584, 14.872], [6.151, 1.449, 15.391], [6.23, 9.926, 14.801], [6.89, 4.892, 15.59], [0.76, 6.887, 19.687], [7.798, 2.752, 16.217], [0.77, 8.42, 18.157], [5.001, 7.697, 13.113], [4.654, 4.587, 16.661], [2.105, 4.847, 15.118], [9.572, 2.732, 14.858], [4.208, 9.223, 14.409], [0.564, 7.612, 13.457], [9.572, 6.196, 16.184], [7.949, 1.793, 13.727], [2.672, 1.947, 17.803]]}, "run_times": ["melt and quench of 2 cells with the learned potential PET-MAD, 64 runs (164 atoms): 2,066 to 5,312 s each on 4 vCPUs (AMD EPYC, Intel Xeon).", "r²SCAN relaxation, 128 runs (164 atoms): 88 to 698 s each on 16 vCPUs (AMD EPYC, Intel Xeon).", "HSE06 single point, 4 runs (164 atoms): 453 to 908 s each on 16 vCPUs (AMD EPYC, Intel Xeon)."]}